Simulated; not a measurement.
{"formula": "Rb2PdS2", "space_group": "Immm", "property": "electric field gradients and quadrupole couplings", "method": {"name": "r²SCAN+rVV10", "program": "dft", "known_error": "In our tests on 74 crystals, 83 quadrupole couplings of various elements lay typically 10% from the measured ones, and within 25% four times in five, though small ones can be far off."}, "notes": ["The gradients are for atoms at rest. Vzz is the tensor's principal value of largest size. A coupling is the size of eQVzz/h, for the isotope's tabulated quadrupole moment Q (Stone, IAEA, INDC(NDS)-0833, 2021).", "The remaining notes are on the crystal's structure and ground state.", "The gap in r²SCAN+rVV10 is typically 20 to 30% too narrow, by our tests."], "caution": "Some of these results are doubtful; see the notes after them.", "structure": {"cell": {"a": 3.636, "b": 7.295, "c": 9.745}, "sites": [["Rb", "4i", 0, 0, 0.3094], ["Pd", "2b", 0, 0.5, 0.5], ["S", "4g", 0, 0.2112, 0]], "relaxed_in": "r²SCAN+rVV10", "starting_structure": "a calculated one, made by putting other elements into a structure from the Materials Project or the Crystallography Open Database and relaxing it with the learned potential PET-OMat"}, "values": {"sites": {"Rb": {"Vzz_1e21_V_per_m2": 4.73, "asymmetry": 0.46, "Vzz_axis": "along a (towards a neighbouring Rb)", "isotope": "87Rb", "quadrupole_coupling_size_MHz": 15.3, "highest_NQR_line_MHz": 7.89}, "Pd": {"Vzz_1e21_V_per_m2": null}, "S": {"Vzz_1e21_V_per_m2": -9.76, "asymmetry": 0.35, "isotope": "33S", "quadrupole_coupling_size_MHz": 16.4, "highest_NQR_line_MHz": 8.36}}}, "ground_state": {"method": "r²SCAN+rVV10", "program": "dft", "energy_above_hull_meV_per_atom": 0, "magnetic_order": "none"}, "notes_on_the_results": {"notes": ["In 10²¹ V/m², Vzz comes out as −3.23 (asymmetry 0.97) at Pd. That isn't given as a value, since it's what is left of large parts that cancel, on which our codes have disagreed.", "Where the asymmetry is near 1, Vzz's sign and axis say little.", "The remaining notes are on the crystal's structure and ground state.", "Learned potentials relaxed some other structures of this formula and put them higher, and DFT didn't calculate them, so one may still be lower."]}, "run_times": {"this_property": ["r²SCAN+rVV10 single point with electric field gradients (5 atoms, 288 k-points): 14 s on 4 vCPUs (Intel Xeon)."]}}